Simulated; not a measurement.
{"material": "P6/mmm SrPd₅(0001) on Pm-3m LuMg(111)", "family": "joints between two conductors", "design": {"substrate": "LuMg", "film": "SrPd5", "fit": 1}, "method": "One abrupt interface between two stoichiometric slabs in vacuum, at 0 K, with the film strained to the substrate. Indices are on the axes of each space group's standard setting. Each crystal was relaxed beforehand in r²SCAN+rVV10 in VASP. The learned potential PET-MAD ranked its faces and endings, and with D3 chose the arrangement, and but for magnetic metals and some other magnets set the film's thinning and inner displacements and each slab's far face, which DFT holds as they are. r²SCAN+rVV10 in our DFT code (PAW, 480 eV, dipole correction) relaxed up to 6 Å on each side of the interface, and the same atoms of each slab alone, for up to three pairs of endings. The values are those of the pair with the highest work of separation less the cost of its two cuts, which is the potential's less what the bare slabs gain in DFT.", "check_against_measurements": {"summary": "The works were compared with published values for 30 pairs. The 6 pairs of solid elements, whose values rest on estimated surface energies, were 0.27 J/m² off (root mean square), but the 24 of a metal on a carbide, nitride or boride, mostly measured as liquid drops and then raised by 28% (the median by which the solid metals' calculated surface energies exceed their liquids' measured surface tensions), were 1.3 J/m² too high on average, and their differences hardly beat predicting none (1.15 against 1.26 J/m²). The work functions of 41 faces, nearly all of elements, were 0.31 eV off, and 0.11 eV too low on average. Works between other compounds, and the distance, are unchecked. About a fifth of the library was added after this comparison: most of its magnets, ordered alloys and semimetals, every crystal of over 24 atoms, and those with Pr, Nd or a noble gas.", "properties": {"work of separation": {"bar": "missed, with an error in a change of 1.18 J/m², against a bar of 0.45 and 1.44 for predicting no change", "least_change_taken_as_resolved": "1.45 J/m²"}, "contact potential": {"bar": "missed, with an error in a change of 0.41 eV, against a bar of 0.30 and 0.82 for predicting no change", "least_change_taken_as_resolved": "0.45 eV"}}}, "known_limit": "Where our DFT code holds a lanthanide's 4f shell in the core, it uses pslibrary's PAW files with an added f projector. That projector was set by agreement with VASP, so a repeat in VASP isn't wholly independent.", "warnings": ["The 4f electrons of Lu are held in the core, as for a trivalent atom, by pslibrary's PAW files with an added f projector that was set by agreement with VASP.", "Nothing tests how far the two crystals would react in time, or whether this interface could be grown. Other faces, endings or oxygen contents can give very different values."], "substrate": {"formula": "LuMg", "space_group": "Pm-3m", "lattice_lengths_A": [3.71, 3.71, 3.71], "face": "(111)", "cells_in_the_ending": 1, "outer_planes_before_relaxing": "Lu, Mg at 1.1 Å, Lu at 2.1 Å", "on_the_relaxed_bare_face": "each element's outermost atom lies at a depth of 0.0 Å for Lu and 0.9 Å for Mg", "bare_work_function_eV": 2.97}, "film": {"formula": "SrPd5", "space_group": "P6/mmm", "lattice_lengths_A": [5.387, 5.387, 4.39], "face": "(0001)", "cells_in_the_ending": 1, "outer_planes_before_relaxing": "Pd₃, SrPd₂ at 2.2 Å", "on_the_relaxed_bare_face": "each element's outermost atom lies at a depth of 0.0 Å for Pd and 2.1 Å for Sr", "note": "The lattice lengths are the unstrained crystal's, and the bare levels the strained film's.", "bare_work_function_eV": 5.14}, "fit": "1 cell of SrPd₅(0001) on 1 of LuMg(111), with [2-1-10] along [10-1], in 23.8 Å² and 30 atoms; the film is strained by −2.6% and −2.6% in the plane and +2.4% along its normal", "values": {"work_of_separation_J_per_m2": 5.67, "shortest_distance_across_A": 2.64, "contact_potential_eV": 2.17}, "standard_errors": {}, "definitions": {"work_of_separation_J_per_m2": "The energy to part the interface into two relaxed slabs, with the film still strained.", "shortest_distance_across_A": "The shortest distance between an atom of the substrate and one of the film.", "contact_potential_eV": "The film's work function less the substrate's, on the bare faces that join."}, "search": ["the learned potential PET-MAD, with D3's dispersion, relaxed 32 placings of 4 pairs of endings, and has a work of separation of 5.59 J/m² for this one", "LuMg ends, before relaxing and in one cell of its face, in Lu, Mg at 1.1 Å, Lu at 2.1 Å", "SrPd₅ ends, before relaxing and in one cell of its face, in Pd₃, SrPd₂ at 2.2 Å"], "other_endings": ["in the same DFT with LuMg ending in Mg, Lu at 1.1 Å, Mg at 2.1 Å, which ranks 1.01 J/m² behind: contact potential +1.53 eV and work of separation 4.68 J/m², with a bare work function of 3.61 eV for LuMg and Pd–Lu nearest across (its joined cell's furthest atom, of Mg, moved 0.45 Å)"], "bonding": "shortest distance across 2.64 Å (Pd–Mg, the film's atom first); contacts within 1.17 times their covalent radii and 0.7 Å of both atoms' shortest: Pd–Mg 12.6 per nm² at 2.64–2.65 Å, Pd–Lu 37.8 per nm² at 2.78–3.07 Å", "structure": {"cell_A": [[5.246, 0.0, 0.0], [-2.623, 4.543, 0.0], [0.0, 0.0, 38.4]], "symbols": "Mg Lu Mg Lu Mg Lu Mg Lu Mg Lu Mg Lu Sr Pd Pd Pd Pd Pd Sr Pd Pd Pd Pd Pd Sr Pd Pd Pd Pd Pd", "substrate_atoms": 12, "positions_from_the_learned_potential_A": [[0.0, 3.03, 7.35], [2.62, 1.51, 8.47], [2.62, 4.54, 9.12], [-0.0, 3.03, 10.35], [2.63, 1.51, 11.53], [0.0, 0.0, 12.48], [0.0, 3.03, 13.55], [2.62, 1.52, 14.59], [0.0, 0.0, 15.68], [-0.0, 3.04, 17.0], [2.62, 1.52, 17.6], [-0.0, 0.01, 18.8], [0.0, 0.01, 30.79], [0.0, 3.04, 31.05], [2.63, 1.53, 31.05], [2.63, 0.01, 28.79], [1.31, 2.28, 28.79], [-1.31, 2.28, 28.79], [0.0, 0.01, 26.53], [0.0, 3.04, 26.56], [2.63, 1.52, 26.57], [2.63, 0.01, 24.32], [1.32, 2.28, 24.32], [-1.31, 2.28, 24.32], [0.0, 0.01, 22.45], [0.0, 3.04, 22.05], [2.63, 1.53, 22.04], [0.0, 4.54, 19.76], [1.3, 2.28, 19.76], [-1.3, 2.29, 19.75]], "relaxed_positions_A": [[0.0, 3.03, 7.35], [2.62, 1.51, 8.47], [2.62, 4.54, 9.12], [-0.0, 3.03, 10.35], [2.63, 1.51, 11.53], [0.0, 0.0, 12.48], [0.0, 3.03, 13.55], [2.63, 1.51, 14.58], [0.01, -0.0, 15.69], [0.0, 3.03, 17.09], [2.62, 1.52, 17.6], [0.0, 0.0, 18.84], [0.0, 0.01, 30.85], [0.0, 3.04, 31.11], [2.63, 1.53, 31.11], [2.63, 0.01, 28.85], [1.31, 2.28, 28.85], [-1.31, 2.28, 28.85], [0.0, 0.01, 26.58], [0.0, 3.04, 26.62], [2.63, 1.52, 26.62], [2.62, 0.01, 24.37], [1.31, 2.28, 24.38], [-1.31, 2.28, 24.37], [0.0, 0.01, 22.52], [0.01, 3.03, 22.06], [2.62, 1.53, 22.05], [0.01, 4.54, 19.76], [1.31, 2.28, 19.77], [-1.3, 2.28, 19.76]], "largest_force_eV_per_A": 0.02}, "run_times": ["structure search with the learned potential PET-MAD and D3 (30 atoms): 105 s on 16 vCPUs (Intel Xeon).", "r²SCAN+rVV10 relaxation of a slab in our DFT code, 4 runs (12 to 30 atoms): 35 to 212 s each on 16 vCPUs (Intel Xeon).", "r²SCAN+rVV10 single point of a slab in our DFT code, 4 runs (12 to 30 atoms): 36 to 228 s each on 16 vCPUs (AMD EPYC, Intel Xeon).", "r²SCAN+rVV10 relaxation of a slab in our DFT code (18 atoms): 56 s on 16 vCPUs (Intel Xeon).", "r²SCAN+rVV10 single point of a slab in our DFT code (18 atoms): 34 s on 16 vCPUs (Intel Xeon)."]}